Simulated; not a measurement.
{"formula": "BaMgRuIn2", "space_group": "P4/mmm", "property": "relaxed structure and formation energy", "method": {"name": "r²SCAN", "program": "dft", "known_error": "On alloys and other crystals with few anions or none in our tests, it missed measured formation enthalpies by 0.05 eV per atom and volumes by 1.5% on average. Its competing phases and elements may have used any of our builds. Put on one zero, their energies agreed within 0.13 meV per atom in nine of ten, but about one magnetic run in fifty ended in another state."}, "notes": ["A learned potential took the relaxation's first steps, and DFT finished it. No distortion of lower symmetry was looked for, except any that an order of spins or orbitals brings, so the crystal may be unstable against one.", "The hull is built from a list of measured and predicted phases of these elements, in the same method. Most of those were relaxed by a learned potential and then loosely by DFT, which in a few left the potential's cell as it was.", "In our tests the cohesive energies of 22 transition metals missed by 0.4 eV per atom on average, and a compound carries its elements' errors in proportion.", "The states at the Fermi level are averaged over about 0.1 eV.", "Our list of phases has no other structure of this formula, so none was compared."], "values": {"formation_energy_eV_per_atom": -0.336, "energy_above_hull_meV_per_atom": 103, "cohesive_energy_eV_per_atom": 3.3, "band_gap_eV": 0.0, "states_at_fermi_level_per_eV_per_atom": 0.41, "unenhanced_sommerfeld_coefficient_mJ_per_K2_per_mol_of_atoms": 0.98, "density_g_per_cm3": 5.94, "volume_Å3_per_atom": 27.54, "magnetic_order": "none", "dimensions_of_bonding": 3, "is_polar": false, "nearest_neighbours_Å": {"Mg–Ru": 2.56, "Ru–In": 2.6, "Ba–In": 3.64}, "neighbours": {"Ba": "8 In at 3.64 Å and 4 Mg at 3.67 Å [cuboctahedron]", "Mg": "2 Ru at 2.56 Å (180° apart), 8 In at 3.64 Å and 4 Ba at 3.67 Å", "Ru": "2 Mg at 2.56 Å and 4 In at 2.60 Å", "In": "2 Ru at 2.60 Å (180° apart), 4 Ba at 3.64 Å and 4 Mg at 3.64 Å"}, "shortest_distances_of_other_pairs_Å": {"In–In": 3.67}, "lowest_mixture_of_other_formulas": [{"formula": "BaIn2", "space_group": "Imma", "share_of_atoms": 0.6, "formation_energy_eV_per_atom": -0.655, "structure_is_from": "the Materials Project"}, {"formula": "Mg3Ru2", "space_group": "P4_132", "share_of_atoms": 0.333, "formation_energy_eV_per_atom": -0.138, "structure_is_from": "the Materials Project"}, {"formula": "Ru", "share_of_atoms": 0.067}], "energy_above_that_mixture_meV_per_atom": 103}, "structure": {"cell": {"a": 5.19, "c": 5.112}, "sites": [["Ba", "1a", 0, 0, 0], ["Mg", "1c", 0.5, 0.5, 0], ["Ru", "1d", 0.5, 0.5, 0.5], ["In", "2e", 0, 0.5, 0.5]], "relaxed_in": "r²SCAN", "before_relaxation": {"source": "a calculated one from the Alexandria database", "space_group": "P4/mmm", "cell": {"a": 5.226, "c": 5.142}, "sites": [["Ba", "1a", 0, 0, 0], ["Mg", "1c", 0.5, 0.5, 0], ["Ru", "1d", 0.5, 0.5, 0.5], ["In", "2e", 0, 0.5, 0.5]]}}, "notes_on_the_results": {"notes": ["The formation energy is relative to bcc Ba, hcp Mg, hcp Ru and tetragonal In.", "No lower state came from starting with parallel or opposed spins."]}, "run_times": {"relaxation_and_ground_state": ["The learned potential PET-MAD, first guess at the structure, which DFT may not use (5 atoms): 12 s on 4 vCPUs (AMD EPYC).", "r²SCAN single point, 10 runs: from 5 s (5 atoms, 250 k-points, light settings) to 17 s (5 atoms, 640 k-points) on 4 vCPUs, summing to 92 s.", "r²SCAN relaxation (5 atoms, 250 k-points, 5 steps): 19 s on 4 vCPUs (Intel Xeon).", "r²SCAN single point with band energies (5 atoms, 320 k-points, bands at 168 k-points): 7 s on 4 vCPUs (AMD EPYC).", "Together these used 8.7 vCPU-minutes."]}}